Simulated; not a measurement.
{"formula": "Mg6IrPt2", "space_group": "P-3m1", "property": "electric field gradients and quadrupole couplings", "method": {"name": "r²SCAN", "program": "dft", "known_error": "These runs use's own PAW data, which differ from the ground state's."}, "notes": ["The gradients are for atoms at rest. Vzz is the tensor's principal value of largest size. A coupling is the size of eQVzz/h, for the isotope's tabulated quadrupole moment Q (Stone, IAEA, INDC(NDS)-0833, 2021). A site's number counts its element's sites in the structure's order.", "Spin–orbit coupling is left out, which can move the gradients at and beside Ir and Pt. In our tests it moved some heavy elements' by next to nothing, and Bi's in Bi₂Se₃ by over half.", "We haven't compared a gradient at Pt with measurement, so the known error doesn't cover it."], "caution": "Some of these results are doubtful; see the notes after them.", "structure": {"cell": {"a": 4.534, "c": 8.483}, "sites": [["Mg", "2c", 0, 0, 0.299], ["Mg", "2d", "1/3", "2/3", 0.0856], ["Mg", "2d", "1/3", "2/3", 0.4336], ["Ir", "1a", 0, 0, 0], ["Pt", "2d", "1/3", "2/3", 0.7548]], "relaxed_in": "r²SCAN", "starting_structure": "a calculated one from the Alexandria database"}, "values": {"sites": {"Mg1": {"Vzz_1e21_V_per_m2": 0.75, "asymmetry": 0.0, "isotope": "25Mg", "quadrupole_coupling_size_MHz": 3.59, "highest_NQR_line_MHz": 1.08}, "Mg2": {"Vzz_1e21_V_per_m2": 1.06, "asymmetry": 0.0, "isotope": "25Mg", "quadrupole_coupling_size_MHz": 5.12, "highest_NQR_line_MHz": 1.53}, "Mg3": {"Vzz_1e21_V_per_m2": -1.19, "asymmetry": 0.0, "isotope": "25Mg", "quadrupole_coupling_size_MHz": 5.73, "highest_NQR_line_MHz": 1.72}, "Ir": {"Vzz_1e21_V_per_m2": 3.38, "asymmetry": 0.0, "Vzz_axis": "along c (towards a neighbouring Mg)", "isotope": "191Ir", "quadrupole_coupling_size_MHz": 66.8, "highest_NQR_line_MHz": 33.4}, "Pt": {"Vzz_1e21_V_per_m2": -3.54, "asymmetry": 0.0}}}, "ground_state": {"method": "r²SCAN", "program": "dft", "energy_above_hull_meV_per_atom": 82, "magnetic_order": "none"}, "notes_on_the_results": {"notes": ["At Ir, a coarser mesh of k-points changes the gradient by 13%.", "By Löwdin's projections in the DFT code, Ir's d orbitals hold 8.78 electrons, and dxy + dx²−y² − (dxz + dyz)/2 − dz² is +0.03, with z along the axis of Vzz. These counts move charge from anions to cations, so they compare only between sites with like neighbours, and to about 0.03 electron. A positive imbalance makes Vzz more positive, but uneven p orbitals, which aren't counted, often outweigh it.", "The gradient at Pt is what is left of large parts that cancel.", "The gradient at Ir is less sure than the known error says.", "At Mg1, Mg2, Mg3 and Pt, a coarser mesh of k-points may change the gradient by up to a quarter, or by 0.04 × 10²¹ V/m² where it is small."]}, "run_times": {"this_property": ["r²SCAN single point with electric field gradients (9 atoms, 3,087 k-points): 3.1 min on 4 vCPUs (Intel Xeon).", "r²SCAN single point with electric field gradients on a coarser k-mesh as a check (9 atoms, 1,536 k-points): 48 s on 4 vCPUs (Intel Xeon).", "r²SCAN single point (9 atoms, 726 k-points): 23 s on 4 vCPUs (Intel Xeon).", "Together these used 17 vCPU-minutes."]}}